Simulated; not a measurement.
{"formula": "Sc2O3", "space_group": "Ia-3", "property": "relaxed structure and ground state", "method": {"name": "BLYP", "program": "dft", "in_general": "The crystal is relaxed with density functional theory in a plane-wave PAW code, using BLYP, a GGA functional, with spin. DFT starts from a learned potential's guess (PET-MAD or PET-OMat) where that lies near the starting structure, and from the starting structure too where the guess goes far. A few collinear magnetic orders are tried wherever a moment survives, and the relaxation keeps the starting symmetry unless such an order lowers it. All this is at 0 K, for perfectly ordered crystals, without zero-point energy, spin–orbit coupling, a Hubbard U or long-range dispersion forces."}, "values": {"volume_Å3_per_atom": 12.4, "density_g_per_cm3": 3.69, "formation_energy_eV_per_atom": -3.709, "band_gap_eV": 3.84, "least_direct_gap_eV": 3.84, "magnetic_order": "none"}, "structure": {"cell": {"a": 9.974}, "sites": [["Sc", "8a", 0, 0, 0], ["Sc", "24d", 0.2855, 0, 0.25], ["O", "48e", 0.0957, 0.1415, 0.6311]], "relaxed_in": "BLYP", "starting_structure": "a measured one from the Crystallography Open Database", "before_relaxation": {"space_group": "Ia-3", "cell": {"a": 9.835}, "sites": [["Sc", "8a", 0, 0, 0], ["Sc", "24d", 0.2849, 0, 0.25], ["O", "48e", 0.0954, 0.1412, 0.6313]]}}, "measured": ["Measured at an unlisted temperature: a = 9.835 Å (Crystal Growth & Design, 2010; COD 4501808). The relaxed volume is 4.3% larger. In the measured cell, the relaxed fractional coordinates put every atom within 0.01 Å of its measured place."], "notes_on_the_results": {"notes": ["Relaxed Sc₂O₃: space group Ia-3, 40 atoms in the primitive cell, 12.40 Å³ per atom, 3.69 g/cm³", "Neighbours: Sc1 has 6 O at 2.15 Å [ScO₆ octahedron, angles 81 to 99°]. Sc2 has 6 O (2 at 2.11, 2 at 2.15 and 2 at 2.19 Å). O has 4 Sc (1 at 2.11, 2 at 2.15 and 1 at 2.19 Å). The shortest Sc–Sc distance is 3.29 Å.", "Formation energy: −3.709 eV per atom, from hcp Sc (space group P6_3/mmc) and O₂ molecules.", "Magnetism: no moments survive from a start with parallel spins.", "Band gap (BLYP): 3.84 eV, direct, at Γ."]}, "run_times": {"this_calculation": ["The learned potential PET-MAD, first guess at the structure, which DFT may not use (40 atoms): 12 s on 4 vCPUs (AMD EPYC).", "BLYP single point, 2 runs (40 atoms): 12 s (5×5×5 k-mesh) and 15 s (3×3×3 k-mesh, spin-polarised) on 4 vCPUs (AMD EPYC).", "BLYP relaxation (40 atoms, 3×3×3 k-mesh, 5 steps): 28 s on 4 vCPUs (AMD EPYC).", "BLYP single point with band energies (40 atoms, 3×3×3 k-mesh, bands at 25 k-points): 9 s on 16 vCPUs (AMD EPYC).", "BLYP single point with band energies (40 atoms, 3×3×3 k-mesh, bands at 2 k-points): 7 s on 4 vCPUs (AMD EPYC).", "Together these used 7.3 vCPU-minutes."]}}